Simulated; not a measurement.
{"formula": "Pt3Ga5Si", "space_group": "C2/c", "property": "electric field gradients and quadrupole couplings", "method": {"name": "r²SCAN", "program": "dft", "known_error": "These runs use's own PAW data, which differ from the ground state's."}, "notes": ["The gradients are for atoms at rest. Vzz is the tensor's principal value of largest size. A coupling is the size of eQVzz/h, for the isotope's tabulated quadrupole moment Q (Stone, IAEA, INDC(NDS)-0833, 2021). A site's number counts its element's sites in the structure's order.", "Spin–orbit coupling is left out, which can move the gradients at and beside Pt. In our tests it moved some heavy elements' by next to nothing, and Bi's in Bi₂Se₃ by over half."], "caution": "Some of these results are doubtful; see the notes after them.", "structure": {"cell": {"a": 13.161, "b": 5.924, "c": 8.345, "beta": 108.77}, "sites": [["Pt", "4a", 0, 0, 0], ["Pt", "8f", 0.1583, 0.4839, 0.3293], ["Ga", "4e", 0, 0.7536, 0.25], ["Ga", "8f", 0.1679, 0.2509, 0.5893], ["Ga", "8f", 0.1702, 0.2445, 0.0803], ["Si", "4e", 0, 0.2348, 0.25]], "relaxed_in": "r²SCAN", "starting_structure": "a calculated one from the Alexandria database"}, "values": {"sites": {"Pt1": {"Vzz_1e21_V_per_m2": -11.4, "asymmetry": 0.32, "Vzz_axis": "at 17° to its shortest bond (to Si)"}, "Pt2": {"Vzz_1e21_V_per_m2": -6.95, "asymmetry": 0.38, "Vzz_axis": "at 22° to its shortest bond (to Si)"}, "Ga1": {"Vzz_1e21_V_per_m2": -1.16, "asymmetry": 0.78, "isotope": "69Ga", "quadrupole_coupling_size_MHz": 4.78, "highest_NQR_line_MHz": 2.62}, "Ga2": {"Vzz_1e21_V_per_m2": 0.56, "asymmetry": 0.98, "isotope": "69Ga", "quadrupole_coupling_size_MHz": 2.31, "highest_NQR_line_MHz": 1.33}, "Ga3": {"Vzz_1e21_V_per_m2": 0.65, "asymmetry": 0.23, "isotope": "69Ga", "quadrupole_coupling_size_MHz": 2.68, "highest_NQR_line_MHz": 1.35}, "Si": {"Vzz_1e21_V_per_m2": 0.37, "asymmetry": 0.03}}}, "ground_state": {"method": "r²SCAN", "program": "dft", "energy_above_hull_meV_per_atom": 1, "magnetic_order": "none"}, "notes_on_the_results": {"notes": ["At Pt2, a coarser mesh of k-points changes the gradient by 7%.", "By Löwdin's projections in the DFT code, Pt1's d orbitals hold 8.96 electrons, and dxy + dx²−y² − (dxz + dyz)/2 − dz² is +0.06, with z along the axis of Vzz; Pt2's d orbitals hold 8.98 electrons, and dxy + dx²−y² − (dxz + dyz)/2 − dz² is +0.04, with z along the axis of Vzz. These counts move charge from anions to cations, so they compare only between sites with like neighbours, and to about 0.03 electron. A positive imbalance makes Vzz more positive, but uneven p orbitals, which aren't counted, often outweigh it.", "The gradient at Pt1 and Pt2 is what is left of large parts that cancel.", "At Ga1, Ga2, Ga3 and Si, a coarser mesh of k-points may change the gradient by up to a quarter, or by 0.04 × 10²¹ V/m² where it is small.", "We haven't compared a gradient at Pt1 and Pt2 with measurement, so the known error doesn't cover it.", "Where the asymmetry is near 1, Vzz's sign and axis say little."]}, "run_times": {"this_property": ["r²SCAN single point with electric field gradients (18 atoms, 600 k-points): 34 s on 16 vCPUs (Intel Xeon).", "r²SCAN single point with electric field gradients on a coarser k-mesh as a check (18 atoms, 288 k-points): 88 s on 4 vCPUs (Intel Xeon).", "r²SCAN single point (18 atoms, 288 k-points): 27 s on 16 vCPUs (AMD EPYC).", "Together these used 22 vCPU-minutes."]}}